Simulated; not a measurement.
{"formula": "Co5Ir", "space_group": "C2/m", "property": "magnetic moments under pressure", "method": {"name": "r²SCAN, from cells of slightly less and more volume with the shape and atoms relaxed, at 0 K", "program": "dft", "known_error": "In our tests of r²SCAN on three strongly magnetic metals, the net moment's fall with pressure was within 12% of the measured one in two of them, but three times too small in YFe₂, and in 29 crystals whose d ln m/d ln V was 1 or more, another meta-GGA found no magnetic order in half, and typically differed by a factor of two in the rest."}, "notes": ["The values leave out spin–orbit coupling.", "The remaining notes are on the crystal's structure and ground state.", "r²SCAN puts the magnetic metals Cr, Fe and Co too low in energy beside many of their compounds, so one that has been made can seem unstable, most of all where that element is among its competing phases.", "The magnetic orders were compared without spin–orbit coupling, which is strong on Ir, and can change which is lowest.", "r²SCAN can give a metal moments that are too large, or that the real one lacks, and can choose the wrong order."], "structure": {"cell": {"a": 9.059, "b": 2.834, "c": 5.769, "beta": 108.41}, "sites": [["Co", "2a", 0, 0, 0], ["Co", "4i", 0.3236, 0, 0.6739], ["Co", "4i", 0.3316, 0, 0.1523], ["Ir", "2c", 0, 0, 0.5]], "relaxed_in": "r²SCAN", "starting_structure": "a calculated one from the Alexandria database"}, "values": {"log_moment_slope_with_log_volume": 0.45, "hydrostatic_bulk_modulus_GPa": 217}, "ground_state": {"method": "r²SCAN", "program": "dft", "energy_above_hull_meV_per_atom": 10, "magnetic_order": "ferromagnetic"}, "notes_on_the_results": {"notes": ["With 2% less and more volume (steps of 0.02 in ln V), and the shape and atoms relaxed, in the same magnetic order, the pressure changes by +4.55 and −4.11 GPa, which is a bulk modulus of 217 GPa. Each 1% of volume changes a by 0.35%, b by 0.36% and c by 0.29%, and the angles too.", "The integral of the spin density's size, which is 1.99 μB per atom, changes by −0.89% when squeezed and by +0.89% when stretched, so d ln m/d ln V is 0.45. The net moment changes by −0.086 and +0.090 μB per formula unit.", "The remaining notes are on the crystal's structure and ground state.", "The crystal's relaxation began in space group Cm with 6 atoms in the primitive cell, and ended within 0.03 Å of the higher symmetry of space group C2/m."]}, "run_times": {"this_property": ["r²SCAN relaxation in a fixed cell, 9 runs (6 atoms, 1,152 k-points, spin-polarised): from 12 s (1 step) to 34 s (4 steps) on 16 vCPUs (AMD EPYC), summing to 3.5 min."]}}